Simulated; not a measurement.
{"material": "Ba(110) on HfO₂(110) (polar orthorhombic hafnia structure)", "family": "metal films on ceramics with which they would react", "design": {"metal": "Ba(110)", "substrate": "o-HfO2(110)"}, "interface": "Ba(110) on HfO₂(110) (polar orthorhombic hafnia structure)", "metal_structure": "bcc", "model": "A clean film on a clean face, at 0 K. It is strained to a common cell with at least six of its atoms to a layer, and never to a smaller one or a multiple of that, even where the two lattices match, so it usually meets the face at many different sites. The work of adhesion is the work to part them, or twice the metal's surface energy if that is less. The contact angle follows from it by the Young–Dupré equation.", "method": "r²SCAN+rVV10 with PAW at 450 eV, in the DFT code. The learned potential PET-MAD searched for the face's reconstruction and the film's placing, and DFT relaxed the lowest that it found, with the ceramic's lower half held and the film's outer layers rigid. There is no dipole correction. Each material's crystal and surface energy, and an insulator's band edges, were calculated once beforehand, and aren't among this design's timed runs.", "check_against_measurements": {"summary": "This method failed its check. On 45 pairs that would react, changes in the work of adhesion were 1.3 J/m² from those of liquid drops, mostly read at second hand, where 0.45 was allowed and predicting none gives 0.94. Under half of the large changes had the right sign. The drops' works were divided by 0.78, for temperature. A real drop lies on the products of its reaction, while this film lies on the unreacted crystal. The angle was not scored, and the height and any barrier are unchecked.", "properties": {}}, "caution": "Some of these results are doubtful; see the notes after them.", "work_of_adhesion_J_per_m2": 0.8, "work_to_part_J_per_m2": 1.32, "work_to_part_before_sides_relax_J_per_m2": 1.93, "work_to_part_by_PET_MAD_J_per_m2": 1.12, "given_back_as_sides_relax_J_per_m2": {"film": 0.42, "ceramic": 0.19}, "contact_angle_degrees": 0, "metal_surface_energy_J_per_m2": 0.4, "ceramic_surface_energy_mean_of_both_faces_J_per_m2": 2.02, "first_layer_above_highest_ceramic_atom_angstrom": 2.1, "first_layer_to_nearest_ceramic_atom": {"Ba–O": {"least_angstrom": 2.44, "mean_angstrom": 2.51, "film_atoms": 6, "film_atoms_near_the_least": 6, "near_means_within_angstrom": 0.35}, "Ba–Hf": {"least_angstrom": 3.69, "mean_angstrom": 3.83, "film_atoms": 6, "film_atoms_near_the_least": 6, "near_means_within_angstrom": 0.35}}, "in_the_top_angstrom_of_a_cell_of_the_bare_face": "4 O and 2 Hf", "area_angstrom2": 109.7, "film_principal_strains": [0.0232, 0.0072], "angle_as_laid_between_film_shortest_in_plane_bond_and_face_shortest_repeat_degrees": 16.0, "k_mesh": [3, 2, 1], "electron_barrier_with_HSE06_edges_eV": 1.48, "ceramic_HSE06_gap_on_its_mesh_eV": 6.14, "barrier_range_over_the_middle_atoms_eV": 0.31, "barrier_definition": "The bulk's HSE06 conduction edge, lined up on the electrostatic potential at the slab's middle atoms, less the slab's r²SCAN+rVV10 Fermi level. The range is the span of those atoms' line-ups. That span is between single sites of a thin, relaxed slab, and isn't the mean's error. In 173 test designs the innermost atoms alone moved the mean by at most about 0.25 eV.", "bulk_HSE06_and_r2SCAN_edges_seconds_on_16_CPUs": 103, "crystals": ["HfO₂ is indexed in Pca21, with a = 5.230 Å, b = 5.018 Å, c = 5.045 Å, as DFT relaxed it. It started from the Materials Project's entry mp-685097, which PET-MAD relaxed first."], "structure_relaxed_by_PET_MAD": {"cell_angstrom": [[-7.248, 5.045, 0.0], [-7.248, -10.09, 0.0], [0.0, 0.0, 33.51]], "elements": ["O", "O", "O", "O", "O", "O", "O", "O", "O", "Hf", "Hf", "Hf", "Hf", "Hf", "Hf", "O", "O", "O", "O", "O", "O", "Hf", "Hf", "Hf", "Hf", "Hf", "Hf", "O", "O", "O", "O", "O", "O", "O", "O", "O", "O", "O", "O", "O", "O", "O", "O", "O", "O", "Hf", "Hf", "Hf", "Hf", "Hf", "Hf", "O", "O", "O", "O", "O", "O", "Hf", "Hf", "Hf", "Hf", "Hf", "Hf", "O", "O", "O", "O", "O", "O", "O", "O", "O", "O", "O", "O", "O", "O", "O", "O", "O", "O", "Hf", "Hf", "Hf", "Hf", "Hf", "Hf", "O", "O", "O", "O", "O", "O", "Hf", "Hf", "Hf", "Hf", "Hf", "Hf", "O", "O", "O", "O", "O", "O", "O", "O", "O", "Ba", "Ba", "Ba", "Ba", "Ba", "Ba", "Ba", "Ba", "Ba", "Ba", "Ba", "Ba", "Ba", "Ba", "Ba", "Ba", "Ba", "Ba", "Ba", "Ba", "Ba", "Ba", "Ba", "Ba"], "positions_angstrom": [[-9.702, -3.844, 5.5], [-2.454, 1.201, 5.5], [-9.702, 1.201, 5.5], [-6.848, -6.695, 5.515], [-6.848, 3.395, 5.515], [-6.848, -1.65, 5.515], [-9.609, -1.231, 5.672], [-9.609, -6.276, 5.672], [-2.361, -1.231, 5.672], [-11.287, -5.038, 5.947], [-4.039, 0.007, 5.947], [-4.039, -5.038, 5.947], [-7.954, -5.118, 5.973], [-0.706, -0.073, 5.973], [-7.954, -0.073, 5.973], [-13.192, -4.218, 6.04], [-5.944, 0.827, 6.04], [-5.944, -4.218, 6.04], [-11.689, -1.812, 6.796], [-11.689, -6.856, 6.796], [-4.441, -1.812, 6.796], [-9.733, -2.536, 7.228], [-9.733, -7.581, 7.228], [-2.484, -2.536, 7.228], [-6.286, -7.548, 7.247], [-6.286, 2.542, 7.247], [-6.286, -2.503, 7.247], [-8.044, -3.778, 7.596], [-8.044, -8.823, 7.596], [-8.044, 1.267, 7.596], [-10.879, -4.327, 7.706], [-3.631, 0.718, 7.706], [-3.631, -4.327, 7.706], [-8.005, -1.235, 7.702], [-8.005, -6.28, 7.702], [-8.005, 3.81, 7.702], [-13.146, -3.79, 9.059], [-5.897, 1.255, 9.059], [-5.897, -3.79, 9.059], [-10.331, -1.828, 9.101], [-10.331, -6.873, 9.101], [-3.083, -1.828, 9.101], [-5.81, -6.303, 9.154], [-5.81, 3.787, 9.154], [-5.81, -1.258, 9.154], [-7.61, -5.029, 9.394], [-0.362, 0.016, 9.394], [-7.61, 0.016, 9.394], [-11.4, -5.066, 9.566], [-4.152, -0.022, 9.566], [-4.152, -5.066, 9.566], [-9.432, -4.352, 9.977], [-2.184, 0.693, 9.977], [-9.432, 0.693, 9.977], [-7.919, -1.804, 10.472], [-7.928, -6.852, 10.462], [-7.923, 3.235, 10.455], [-5.972, -7.58, 10.811], [-5.975, 2.508, 10.826], [-5.962, -2.534, 10.811], [-9.736, -2.529, 10.975], [-9.756, -7.575, 10.978], [-2.503, -2.518, 10.964], [-11.576, -3.801, 11.264], [-4.326, 1.247, 11.259], [-4.313, -3.799, 11.262], [-7.052, -9.357, 11.319], [-7.036, 0.716, 11.318], [-7.038, -4.317, 11.3], [-11.456, -1.285, 11.346], [-11.485, -6.326, 11.346], [-4.222, -1.27, 11.348], [-9.395, -3.793, 12.681], [-2.186, 1.247, 12.726], [-9.378, 1.244, 12.697], [-6.492, -6.84, 12.7], [-6.528, 3.269, 12.73], [-6.455, -1.799, 12.719], [-9.306, -1.282, 12.832], [-9.349, -6.329, 12.782], [-2.09, -1.277, 12.768], [-11.084, -5.051, 13.035], [-3.848, 0.004, 13.082], [-3.818, -5.078, 13.037], [-7.647, -5.089, 13.081], [-0.406, -0.02, 13.1], [-7.595, -0.042, 13.126], [-12.881, -4.381, 13.732], [-5.644, 0.719, 13.702], [-5.634, -4.413, 13.651], [-11.411, -1.753, 14.38], [-11.457, -6.784, 14.379], [-4.144, -1.731, 14.35], [-9.399, -2.612, 14.471], [-9.467, -7.611, 14.472], [-2.211, -2.61, 14.383], [-6.108, -7.586, 14.506], [-6.141, 2.537, 14.546], [-6.01, -2.599, 14.49], [-7.734, -3.804, 14.71], [-7.781, -8.827, 14.724], [-7.794, 1.232, 14.783], [-10.348, -4.35, 14.914], [-3.177, 0.767, 15.055], [-3.24, -4.269, 14.938], [-7.653, -1.367, 14.906], [-7.765, -6.379, 14.88], [-7.859, 3.701, 14.932], [-11.419, -8.808, 17.334], [-15.336, -4.967, 17.019], [-18.657, -10.477, 16.871], [-18.818, -15.029, 16.894], [-14.908, -10.276, 17.055], [-22.45, -10.127, 17.016], [-10.006, -6.791, 20.936], [-13.602, -4.071, 21.084], [-14.848, -8.169, 20.876], [-16.356, -12.498, 20.756], [-18.609, -5.936, 20.908], [-19.915, -9.958, 21.112], [-12.536, -7.496, 24.468], [-16.16, -4.973, 24.468], [-17.368, -9.177, 24.468], [-18.576, -13.381, 24.468], [-13.744, -11.7, 24.468], [-22.2, -10.859, 24.468], [-10.12, -6.655, 28.01], [-13.744, -4.133, 28.01], [-14.952, -8.337, 28.01], [-16.16, -12.541, 28.01], [-18.576, -5.814, 28.01], [-19.784, -10.018, 28.01]]}, "structure_relaxed_by_DFT": {"cell_angstrom": [[-7.248, 5.045, 0.0], [-7.248, -10.09, 0.0], [0.0, 0.0, 33.51]], "elements": ["O", "O", "O", "O", "O", "O", "O", "O", "O", "Hf", "Hf", "Hf", "Hf", "Hf", "Hf", "O", "O", "O", "O", "O", "O", "Hf", "Hf", "Hf", "Hf", "Hf", "Hf", "O", "O", "O", "O", "O", "O", "O", "O", "O", "O", "O", "O", "O", "O", "O", "O", "O", "O", "Hf", "Hf", "Hf", "Hf", "Hf", "Hf", "O", "O", "O", "O", "O", "O", "Hf", "Hf", "Hf", "Hf", "Hf", "Hf", "O", "O", "O", "O", "O", "O", "O", "O", "O", "O", "O", "O", "O", "O", "O", "O", "O", "O", "Hf", "Hf", "Hf", "Hf", "Hf", "Hf", "O", "O", "O", "O", "O", "O", "Hf", "Hf", "Hf", "Hf", "Hf", "Hf", "O", "O", "O", "O", "O", "O", "O", "O", "O", "Ba", "Ba", "Ba", "Ba", "Ba", "Ba", "Ba", "Ba", "Ba", "Ba", "Ba", "Ba", "Ba", "Ba", "Ba", "Ba", "Ba", "Ba", "Ba", "Ba", "Ba", "Ba", "Ba", "Ba"], "positions_angstrom": [[-9.702, -3.844, 5.5], [-2.454, 1.201, 5.5], [-9.702, 1.201, 5.5], [-6.848, -6.695, 5.515], [-6.848, 3.395, 5.515], [-6.848, -1.65, 5.515], [-9.609, -1.231, 5.672], [-9.609, -6.276, 5.672], [-2.361, -1.231, 5.672], [-11.287, -5.038, 5.947], [-4.039, 0.007, 5.947], [-4.039, -5.038, 5.947], [-7.954, -5.118, 5.973], [-0.706, -0.073, 5.973], [-7.954, -0.073, 5.973], [-13.192, -4.218, 6.04], [-5.944, 0.827, 6.04], [-5.944, -4.218, 6.04], [-11.689, -1.812, 6.796], [-11.689, -6.856, 6.796], [-4.441, -1.812, 6.796], [-9.733, -2.536, 7.228], [-9.733, -7.581, 7.228], [-2.484, -2.536, 7.228], [-6.286, -7.548, 7.247], [-6.286, 2.542, 7.247], [-6.286, -2.503, 7.247], [-8.044, -3.778, 7.596], [-8.044, -8.823, 7.596], [-8.044, 1.267, 7.596], [-10.879, -4.327, 7.706], [-3.631, 0.718, 7.706], [-3.631, -4.327, 7.706], [-8.005, -1.235, 7.702], [-8.005, -6.28, 7.702], [-8.005, 3.81, 7.702], [-13.146, -3.79, 9.059], [-5.897, 1.255, 9.059], [-5.897, -3.79, 9.059], [-10.331, -1.828, 9.101], [-10.331, -6.873, 9.101], [-3.083, -1.828, 9.101], [-5.81, -6.303, 9.154], [-5.81, 3.787, 9.154], [-5.81, -1.258, 9.154], [-7.61, -5.029, 9.394], [-0.362, 0.016, 9.394], [-7.61, 0.016, 9.394], [-11.4, -5.066, 9.566], [-4.152, -0.022, 9.566], [-4.152, -5.066, 9.566], [-9.432, -4.352, 9.977], [-2.184, 0.693, 9.977], [-9.432, 0.693, 9.977], [-7.927, -1.818, 10.426], [-7.927, -6.869, 10.415], [-7.928, 3.218, 10.407], [-5.976, -7.572, 10.839], [-5.976, 2.516, 10.841], [-5.971, -2.532, 10.84], [-9.738, -2.524, 11.004], [-9.744, -7.567, 11.0], [-2.499, -2.517, 10.995], [-11.574, -3.793, 11.245], [-4.325, 1.256, 11.235], [-4.324, -3.795, 11.241], [-7.033, -9.374, 11.29], [-7.031, 0.705, 11.289], [-7.027, -4.341, 11.283], [-11.446, -1.277, 11.323], [-11.455, -6.319, 11.319], [-4.215, -1.27, 11.317], [-9.383, -3.785, 12.666], [-2.157, 1.259, 12.681], [-9.401, 1.257, 12.68], [-6.467, -6.819, 12.685], [-6.482, 3.283, 12.678], [-6.483, -1.815, 12.698], [-9.309, -1.281, 12.807], [-9.317, -6.322, 12.771], [-2.06, -1.276, 12.752], [-11.072, -5.055, 13.046], [-3.831, -0.002, 13.064], [-3.831, -5.069, 13.058], [-7.636, -5.07, 13.115], [-0.394, -0.03, 13.108], [-7.62, -0.047, 13.113], [-12.88, -4.387, 13.711], [-5.648, 0.679, 13.664], [-5.642, -4.389, 13.678], [-11.404, -1.773, 14.319], [-11.427, -6.811, 14.296], [-4.155, -1.786, 14.19], [-9.412, -2.579, 14.504], [-9.457, -7.609, 14.483], [-2.233, -2.586, 14.446], [-6.093, -7.601, 14.527], [-6.119, 2.487, 14.525], [-6.027, -2.564, 14.536], [-7.745, -3.774, 14.722], [-7.778, -8.816, 14.7], [-7.795, 1.258, 14.705], [-10.355, -4.367, 14.87], [-3.164, 0.693, 14.92], [-3.197, -4.325, 14.894], [-7.663, -1.322, 14.865], [-7.736, -6.359, 14.846], [-7.777, 3.724, 14.85], [-11.446, -9.234, 17.22], [-15.268, -5.064, 17.011], [-18.651, -10.472, 16.914], [-18.792, -15.186, 16.877], [-15.048, -10.165, 17.039], [-22.419, -10.173, 17.054], [-10.071, -6.856, 20.744], [-13.626, -3.951, 20.769], [-14.886, -8.166, 20.702], [-16.259, -12.548, 20.586], [-18.584, -6.106, 20.653], [-19.825, -9.956, 20.95], [-12.52, -7.499, 24.272], [-16.144, -4.976, 24.272], [-17.352, -9.18, 24.272], [-18.56, -13.384, 24.272], [-13.728, -11.703, 24.272], [-22.184, -10.862, 24.272], [-10.104, -6.658, 27.814], [-13.728, -4.136, 27.814], [-14.936, -8.34, 27.814], [-16.144, -12.544, 27.814], [-18.56, -5.817, 27.814], [-19.768, -10.021, 27.814]]}, "work_of_adhesion_is_capped": "The calculated work to part is larger than the metal's own work of cohesion, so the work of adhesion is the latter. The work to part is the interface's, and a margin of under about 0.1 J/m² doesn't settle which would break first.", "notes_on_the_results": {"warnings": ["The first layer's atoms have moved sideways against one another by 1.6 Å in rms, so that layer has turned or rearranged under the rest of the film, and the results are for that structure. In PET-MAD this placing takes 1.12 J/m² to part, against a median of 1.09 for all 16.", "By PET-MAD's energies of known phases, these two would react, by 0.22 eV an atom. This is their contact before any new phase has grown."]}, "run_times": ["search of a film's placings with PET-MAD (132 atoms): 193 s on 16 vCPUs (AMD EPYC).", "r²SCAN+rVV10 relaxation of a slab, 6 runs (24 to 132 atoms): 34 to 1,143 s each on 16 vCPUs (AMD EPYC, Intel Xeon).", "r²SCAN+rVV10 levels of a slab (132 atoms): 148 s on 16 vCPUs (Intel Xeon)."]}